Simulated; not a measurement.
{"formula": "Li2La2Ti3O10", "space_group": "I4/mmm", "property": "surface energy and band edges", "of": {"face": "(1 0 3)", "termination": "half a plane of TiO, with O at 0.24 Å beneath it as cut"}, "method": {"name": "r²SCAN on a slab, with HSE06 for the band edges that are marked so", "program": "dft", "known_error": "In our tests on ten faces, ionisation energies were on average 0.4 eV off in HSE06 and 0.8 in r²SCAN, and up to 1.1 and 1.7 too low (MgO), and seven faces' affinities 0.3 and 0.4 eV off on average, and up to 0.9 and 1.2; the surface energy is untested."}, "notes": ["The band edges are the crystal's own, and leave out the face's states in the gap.", "The cut leaves half of one plane on each side, and a face that ends in a whole plane can have very different values.", "The slab is bare and stoichiometric. A learned potential (PET-OMat) chose its cut and starting positions, from which r²SCAN relaxed it, with its middle held. A reconstruction may have been missed.", "The remaining notes are on the crystal's structure and ground state.", "The gap in r²SCAN is typically 20 to 30% too narrow, by our tests."], "caution": "Some of these results are doubtful; see the notes after them.", "structure": {"cell": {"a": 3.851, "c": 26.351}, "sites": [["Li", "4d", 0, 0.5, 0.25], ["La", "4e", 0, 0, 0.4183], ["Ti", "2a", 0, 0, 0], ["Ti", "4e", 0, 0, 0.1591], ["O", "4c", 0, 0.5, 0], ["O", "4e", 0, 0, 0.0731], ["O", "4e", 0, 0, 0.2261], ["O", "8g", 0, 0.5, 0.144]], "relaxed_in": "r²SCAN", "starting_structure": "a calculated one from the Materials Project", "slab": {"atoms": 170, "thickness_A": 17.6, "surface_cell": {"a": 3.85, "b": 28.77, "gamma": 90.0}}}, "values": {"surface_energy_J_per_m2": 1.21, "ionisation_energy_eV": 6.11, "electron_affinity_eV": 3.54, "ionisation_energy_hse06_eV": 6.77, "electron_affinity_hse06_eV": 3.13, "gap_at_face_eV": 1.48, "filled_surface_states_above_valence_top_eV": 0.88, "empty_surface_states_below_conduction_bottom_eV": 0.21, "tensile_surface_stress_averaged_over_directions_N_per_m": 1.1, "outer_atoms_move_out_from_slab_middle_A": {"Ti": 0.01, "O": 0.46}}, "ground_state": {"method": "r²SCAN", "program": "dft", "energy_above_hull_meV_per_atom": 15, "magnetic_order": "none"}, "notes_on_the_results": {"notes": ["The surface energy isn't converged with thickness: a thinner slab gives 1.31 J/m².", "Relaxed in a learned potential, the crystal itself gains a little by distorting, which may have lowered this surface energy by up to 0.06 J/m².", "The gap at the face isn't converged with thickness: a thinner slab's is at most 0.92 eV.", "The cut breaks 14.4 La–O (2.53 to 2.89 Å), 7.2 Ti–O (1.93 to 1.97 Å) and 3.6 Li–O (2.03 Å) bonds per nm², besides 3.6 Li–O (2.79 Å) contacts, for the two new faces together.", "Another cut of this face, which the learned potential puts about as low or lower, wasn't calculated to the end or failed a check."]}, "run_times": {"this_property": ["The learned potential PET-OMat, first guess at the structure, which DFT may not use (17 atoms): 13 s on 4 vCPUs (AMD EPYC).", "The learned potential PET-OMat, screening and relaxations of candidate slabs, 4 runs: from 2.6 min (at most 128 atoms, 1 face) to 8.0 min (at most 128 atoms, 12 faces) on 16 vCPUs (AMD EPYC), summing to 17 min.", "r²SCAN relaxation in a fixed cell (17 atoms, 25 k-points, cell with vacuum, 6 steps): 18 s on 4 vCPUs (AMD EPYC).", "r²SCAN relaxation in a fixed cell, 7 runs (cell with vacuum): from 10 s (34 atoms, 25 k-points, 2 steps) to 5.3 min (170 atoms, 6 k-points, 18 steps) on 16 vCPUs, summing to 13 min.", "r²SCAN single point, 8 runs: from 9 s (17 atoms, 16 k-points, cell with vacuum) to 44 s (34 atoms, 80 k-points) on 4 vCPUs (AMD EPYC), summing to 3.1 min.", "r²SCAN single point, 13 runs: from 9 s (34 atoms, 42 k-points) to 4.2 min (85 atoms, 60 k-points, cell with vacuum) on 16 vCPUs, summing to 15 min.", "r²SCAN single point with band energies, 4 runs (cell with vacuum): from 26 s (34 atoms, 36 k-points, bands at 39 k-points) to 3.9 min (170 atoms, 8 k-points, bands at 15 k-points) on 16 vCPUs (AMD EPYC), summing to 9.9 min.", "r²SCAN single point with band energies (17 atoms, 49 k-points, bands at 1 k-point): 8 s on 4 vCPUs (AMD EPYC).", "HSE06 single point with band energies (17 atoms, 49 k-points, bands at 2 k-points): 13 s on 16 vCPUs (AMD EPYC).", "HSE06 single point, 4 runs (cell with vacuum): from 16 s (17 atoms, 16 k-points) to 5.5 min (102 atoms, 5 k-points) on 16 vCPUs (AMD EPYC), summing to 8.7 min.", "Together these used 17 vCPU-hours.", "These runs were for 5 cuts of its faces together."]}}